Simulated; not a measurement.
{"formula": "LaCu5Ga2", "space_group": "Immm", "property": "electric field gradients and quadrupole couplings", "method": {"name": "r²SCAN", "program": "dft", "known_error": "In our tests on 74 crystals, 83 quadrupole couplings of various elements lay typically 10% from the measured ones, and within 25% four times in five, though small ones can be far off."}, "notes": ["The gradients are for atoms at rest. Vzz is the tensor's principal value of largest size. A coupling is the size of eQVzz/h, for the isotope's tabulated quadrupole moment Q (Stone, IAEA, INDC(NDS)-0833, 2021). A site's number counts its element's sites in the structure's order."], "caution": "Some of these results are doubtful; see the notes after them.", "values": {"sites": {"La": {"Vzz_1e21_V_per_m2": -11.3, "asymmetry": 0.03, "isotope": "139La", "quadrupole_coupling_size_MHz": 56.1, "highest_NQR_line_MHz": 12.0}, "Cu1": {"Vzz_1e21_V_per_m2": 3.15, "asymmetry": 0.01, "Vzz_axis": "along b", "isotope": "63Cu", "quadrupole_coupling_size_MHz": 16.7, "highest_NQR_line_MHz": 8.37}, "Cu2": {"Vzz_1e21_V_per_m2": -2.36, "asymmetry": 0.33, "Vzz_axis": "towards a neighbouring Cu", "isotope": "63Cu", "quadrupole_coupling_size_MHz": 12.6, "highest_NQR_line_MHz": 6.39}, "Ga": {"Vzz_1e21_V_per_m2": -5.46, "asymmetry": 0.07, "isotope": "69Ga", "quadrupole_coupling_size_MHz": 22.6, "highest_NQR_line_MHz": 11.3}}}, "structure": {"cell": {"a": 3.994, "b": 6.708, "c": 9.614}, "sites": [["La", "2a", 0, 0, 0], ["Cu", "2d", 0.5, 0, 0.5], ["Cu", "8l", 0, 0.1785, 0.367], ["Ga", "4j", 0.5, 0, 0.2529]], "relaxed_in": "r²SCAN", "starting_structure": "a calculated one from the Alexandria database"}, "ground_state": {"method": "r²SCAN", "program": "dft", "energy_above_hull_meV_per_atom": 103, "magnetic_order": "none"}, "notes_on_the_results": {"notes": ["By Löwdin's projections, Cu1's d orbitals hold 9.75 electrons, and dxy + dx²−y² − (dxz + dyz)/2 − dz² is −0.04, with z along the axis of Vzz; Cu2's d orbitals hold 9.73 electrons, and dxy + dx²−y² − (dxz + dyz)/2 − dz² is +0.03, with z along the axis of Vzz. These counts move charge from anions to cations, so they compare only between sites with like neighbours, and to about 0.03 electron. A positive imbalance makes Vzz more positive, but uneven p orbitals, which aren't counted, often outweigh it.", "At La and Ga, a coarser mesh of k-points may change the gradient by up to a quarter, or by 0.04 × 10²¹ V/m² where it is small."]}, "run_times": {"this_property": ["r²SCAN single point with electric field gradients, 2 runs (8 atoms): 15 s (1,536 k-points) and 40 s (3,600 k-points) on 16 vCPUs (AMD EPYC).", "r²SCAN single point (8 atoms, 675 k-points): 48 s on 4 vCPUs (Intel Xeon).", "Together these used 18 vCPU-minutes."]}}